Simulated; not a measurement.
{"formula": "Ba3W2O9", "space_group": "R-3c", "property": "doping limits", "method": {"name": "r²SCAN supercells of the charged native defects, at one k-point, corrected for their size, and set against HSE06's band edges", "program": "VASP 6.6.1, with our DFT code for the band edges and the permittivity, and pydefect 0.10.1 for the correction", "known_error": "Where two crystals' limits differed by 0.75 eV or more, the one with the lower value had reached the higher measured carrier density in 26 of 26 p-type pairs, mostly against three oxides, and 36 of 47 n-type ones, and in wide gaps the limits can be too hopeful by 0.7 eV or more."}, "notes": ["The limits are from vacancies of Ba, W and O; the vacancy of a whole W₂O₉ ion; interstitial Ba, W and O; the antisites O on Ba, O on W, Ba on O, W on O and W on Ba. Net charges are in brackets, with any spin. With its electrons paired, each is taken at its usual charges, or, if it has none, at growing charges of both signs, up to one that is too great for it, and beyond 4 only as far as its ions' full charges lead. Unpaired electrons are tried where one of those states has a level for them. A listed state needn't be the defect's stable one anywhere in the gap, and at a high charge may include carriers that the host traps beside it. No molecular ion was calculated as an interstitial. The supercell has 56 atoms, and its images lie 10.2 Å apart. There, at one mean-value k-point, away from Γ, VASP relaxed 81 defect structures with PBEsol, and then, with r²SCAN, each defect's best at each charge that it held. A relaxation stops, often at its first step in the second functional, once it is predicted to gain under 4 meV more in the first or 8 meV in the second, and that gain is counted. One that runs out of steps may have up to 50 meV left. The size correction (after Kumagai and Oba) uses a static permittivity of 17.2 to 18.2 by axis.", "A limit is the Fermi level at which the first of these native defects costs nothing, and says nothing of whether a dopant dissolves or is shallow.", "The remaining notes are on the crystal's structure and ground state.", "In a wide-gap oxide of Ti, V, Nb, Ta, Mo or W, the gap in r²SCAN is typically 0 to 15% below the measured edge of absorption, by our tests."], "caution": "Some of these results are doubtful; see the notes after them.", "structure": {"cell": {"a": 10.158, "c": 13.996}, "sites": [["Ba", "18e", 0.3291, 0, 0.25], ["W", "12c", 0, 0, 0.145], ["O", "18e", 0.8549, 0, 0.25], ["O", "36f", -0.0014, 0.1604, 0.0897]], "relaxed_in": "r²SCAN", "starting_structure": "a measured one from the Crystallography Open Database"}, "values": {"host_band_gap_eV": 5.01, "p_type_limit_above_valence_band_eV": 1.2, "n_type_limit_below_conduction_band_eV": 0.45, "growth_for_these_limits": "the best for each doping", "are_only_lower_bounds": true}, "ground_state": {"method": "r²SCAN", "program": "our DFT code", "energy_above_hull_meV_per_atom": 0, "magnetic_order": "none"}, "notes_on_the_results": {"notes": ["Aligned by the mean electrostatic potential, HSE06's valence-band top lies 0.76 eV below r²SCAN's, and its conduction-band bottom 0.43 eV above r²SCAN's, whose gap is 3.82 eV with the supercell's settings. These values leave out spin–orbit coupling, which narrows the ground state's gap by 0.05 eV. HSE06 can make a gap this wide too narrow, and both limits too hopeful. In our tests the limits were up to 0.7 eV too hopeful in main-group oxides and nitrides, and the gaps fell shortest in salts, while those of titanates and a tantalate were about right. The chemical potentials are bounded by the crystal's competing phases, calculated in our DFT code with r²SCAN at 0 K, and by O₂ at 1000 K and 1 bar, with free energies from CODATA and the NIST-JANAF tables. Any lower form of its own formula is ignored.", "p-type limit: 1.20 eV, counted from the valence-band top into the gap. With the Fermi level there, the O vacancy (2+) costs nothing. This is in the growth that favours p-type doping most, with chemical potentials, counted from the elements at 0 K, of −5.25 eV for Ba, −7.61 eV for W and −1.10 eV for O, in equilibrium with O₂ gas at 1000 K and 1 bar and solid Ba₂WO₅ from the Materials Project.", "In that growth, with the Fermi level at the valence-band top, the formation energies, in the order in which the donors would pin it, are −2.39 eV for the O vacancy (2+), −6.04 eV for the W₂O₉ vacancy (6+), −1.26 eV for Ba on O (4+), 0.37 eV for W on Ba (4+), 2.15 eV for W on O (7+, spin 1/2), 2.67 eV for W on O (8+), 2.10 eV for W on O (6+), 0.47 eV for the O vacancy (+, spin 1/2), 1.58 eV for Ba on O (3+, spin 1/2), 3.38 eV for W on O (5+, spin 1/2), 2.70 eV for W on Ba (3+, spin 1/2), 2.32 eV for interstitial Ba (2+), 4.65 eV for W on O (4+), 6.82 eV for W on O (3+, spin 1/2), 4.81 eV for Ba on O (2+), 9.88 eV for W on O (2+), 5.47 eV for O on Ba (+, spin 1/2), 7.31 eV for O on W (+, spin 3/2), 8.73 eV for Ba on O (+, spin 1/2) and 13.10 eV for W on O (+, spin 1/2). Where a defect costs more at a greater charge, by these energies it never takes that charge with the Fermi level in the gap. For interstitial W (6+) and a lower form of W on O (8+) there is only a rough estimate from PBEsol, by which each would pin the Fermi level later. Around the O vacancy (2+), its 2 nearest W (at first 2.08 Å away) move about 0.15 Å outwards.", "n-type limit: 0.45 eV, counted from the conduction-band bottom into the gap. With the Fermi level there, the Ba vacancy (2−) costs nothing. This is in the growth that favours n-type doping most, with chemical potentials, counted from the elements at 0 K, of −2.71 eV for Ba, 0.00 eV for W and −3.64 eV for O, in equilibrium with elemental W and solid Ba₂WO₅ from the Materials Project.", "In that growth, with the Fermi level at the conduction-band bottom, the formation energies, in the order in which the acceptors would pin it, are −0.89 eV for the Ba vacancy (2−), −0.43 eV for O on Ba (4−), 1.19 eV for the W vacancy (6−), 2.72 eV for the W vacancy (5−, spin 1/2), 1.20 eV for interstitial O (2−), 2.23 eV for O on Ba (3−, spin 1/2), 4.42 eV for W on O (3−, spin 1/2), 6.54 eV for W on O (4−), 7.29 eV for O on W (4−), 4.00 eV for O on Ba (2−), 4.68 eV for W on O (2−, spin 1), 8.89 eV for O on W (3−, spin 1/2), 3.14 eV for interstitial O (−, spin 1/2), 5.26 eV for W on O (−, spin 1/2), 11.57 eV for O on W (2−), 7.45 eV for O on Ba (−, spin 1/2) and 14.79 eV for O on W (−, spin 1/2). Where a defect costs more at a greater charge, by these energies it never takes that charge with the Fermi level in the gap. For O on W (6−) there is only a rough estimate from PBEsol, by which it would pin the Fermi level later. Around the Ba vacancy (2−), its 12 nearest O (at first 2.82 to 3.03 Å away) move about 0.1 Å outwards.", "O on Ba (2+) and O on W (2+) are left out, since each doesn't hold that charge here, and takes electrons from the valence band or from distant atoms. O on W (8−), Ba on O (2−) and Ba on O (−) are left out, since each doesn't hold that charge here, and gives electrons to the conduction band or to distant atoms. Whether a defect holds a charge was tested only in PBEsol or r²SCAN, so a state that is left out might be held with the Fermi level between r²SCAN's band edge and HSE06's.", "A self-trapped electron in the perfect crystal, which isn't counted here, costs nothing with the Fermi level 0.74 eV below the conduction-band bottom, so by this method it pins the Fermi level there first."]}, "run_times": {"this_property": ["Our DFT code, HSE06 single point with band energies (28 atoms, 3×3×3 k-mesh, bands at 2 k-points): 1.7 min on 16 vCPUs (AMD EPYC).", "Our DFT code, r²SCAN single point with band energies (28 atoms, 54 k-points, bands at 4 k-points): 16 s on 4 vCPUs (AMD EPYC).", "Our DFT code, r²SCAN DFPT Γ-point phonons, permittivity and Born charges with their ground state (28 atoms, 3×3×3 k-mesh, further k-points of its own for the field's response): 56 s on 16 vCPUs (AMD EPYC).", "pydefect, finite-size charge corrections, 120 runs: 2 to 3 s each on 4 vCPUs (AMD EPYC), summing to 4.3 min.", "Its runs, timed or not, include those on the perfect crystal, and any on an element, but not those behind its hull of competing phases."]}}